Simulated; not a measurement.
{"formula": "Ba2Pd3In", "space_group": "R-3m", "property": "relaxed structure and formation energy", "method": {"name": "r²SCAN", "program": "dft", "known_error": "On alloys and other crystals with few anions or none in our tests, it missed measured formation enthalpies by 0.05 eV per atom and volumes by 1.5% on average. Its competing phases and elements may have used any of our builds. Put on one zero, their energies agreed within 0.13 meV per atom in nine of ten, but about one magnetic run in fifty ended in another state."}, "notes": ["A learned potential took the relaxation's first steps, and DFT finished it. No distortion of lower symmetry was looked for, except any that an order of spins or orbitals brings, so the crystal may be unstable against one.", "The hull is built from a list of measured and predicted phases of these elements, in the same method. Most of those were relaxed by a learned potential and then loosely by DFT, which in a few left the potential's cell as it was.", "In our tests the cohesive energies of 22 transition metals missed by 0.4 eV per atom on average, and a compound carries its elements' errors in proportion.", "The states at the Fermi level are averaged over about 0.1 eV.", "The formation energy is relative to bcc Ba, fcc Pd (ferromagnetic in r²SCAN, unlike the real metal; the moments lower that metal by about 10 meV per Pd atom) and tetragonal In.", "Our list of phases has no other structure of this formula, so none was compared."], "structure": {"cell": {"a": 6.078, "c": 13.321}, "sites": [["Ba", "6c", 0, 0, 0.3718], ["Pd", "9d", 0.5, 0, 0.5], ["In", "3a", 0, 0, 0]], "relaxed_in": "r²SCAN", "before_relaxation": {"source": "a calculated one from the Alexandria database", "space_group": "R-3m", "cell": {"a": 6.111, "c": 13.56}, "sites": [["Ba", "6c", 0, 0, 0.3728], ["Pd", "9d", 0.5, 0, 0.5], ["In", "3a", 0, 0, 0]]}}, "values": {"formation_energy_eV_per_atom": -0.594, "energy_above_hull_meV_per_atom": 75, "cohesive_energy_eV_per_atom": 3.72, "band_gap_eV": 0.0, "states_at_fermi_level_per_eV_per_atom": 0.64, "unenhanced_sommerfeld_coefficient_mJ_per_K2_per_mol_of_atoms": 1.5, "density_g_per_cm3": 8.28, "volume_Å3_per_atom": 23.68, "magnetic_order": "none", "dimensions_of_bonding": 3, "is_polar": false, "nearest_neighbours_Å": {"Pd–In": 2.83, "Ba–Pd": 3.25}, "neighbours": {"Ba": "9 Pd (3 at 3.25 and 6 at 3.49 Å), 4 Ba (1 at 3.42 and 3 at 3.66 Å) and 3 In at 3.55 Å", "Pd": "2 In at 2.83 Å, 4 Pd at 3.04 Å and 6 Ba (2 at 3.25 and 4 at 3.49 Å) [icosahedron]", "In": "6 Pd at 2.83 Å and 6 Ba at 3.55 Å [icosahedron]"}, "lowest_mixture_of_other_formulas": [{"formula": "Ba2Pd2In", "space_group": "C2/c", "share_of_atoms": 0.417, "formation_energy_eV_per_atom": -0.656, "structure_is_by_analogy": true}, {"formula": "BaPd2In", "space_group": "Pmmn", "share_of_atoms": 0.333, "formation_energy_eV_per_atom": -0.701, "structure_is_from": "OQMD"}, {"formula": "BaPd2", "space_group": "Fd-3m", "share_of_atoms": 0.25, "formation_energy_eV_per_atom": -0.648, "structure_is_from": "the Materials Project"}], "energy_above_that_mixture_meV_per_atom": 75}, "notes_on_the_results": {"notes": ["No lower state came from starting with parallel or opposed spins."]}, "run_times": {"relaxation_and_ground_state": ["The learned potential PET-MAD, first guess at the structure, which DFT may not use (6 atoms): 11 s on 4 vCPUs (AMD EPYC).", "r²SCAN single point, 9 runs (6 atoms): from 8 s (7×7×7 k-mesh, light settings) to 28 s (7×7×7 k-mesh, spin-polarised, light settings) on 4 vCPUs (AMD EPYC), summing to 2.1 min.", "r²SCAN single point, 4 runs (12 atoms, spin-polarised, light settings): from 8 s to 16 s (both of those: 200 k-points) on 16 vCPUs (AMD EPYC), summing to 53 s.", "r²SCAN relaxation (6 atoms, 7×7×7 k-mesh, 5 steps): 17 s on 4 vCPUs (AMD EPYC).", "r²SCAN relaxation (6 atoms, 676 k-points, 4 steps): 10 s on 16 vCPUs (AMD EPYC).", "r²SCAN single point with band energies (6 atoms, 7×7×7 k-mesh, bands at 189 k-points): 26 s on 4 vCPUs (AMD EPYC).", "Together these used 29 vCPU-minutes."]}}